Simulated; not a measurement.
{"formula": "Mg2RhZn", "space_group": "Cmcm", "property": "optical response and colour of a metal", "method": {"name": "r²SCAN", "program": "dft", "known_error": "In our tests on 21 metals, its reflectance near 633 nm missed the measured one by 4 percentage points in the median, but by 19 to 28 in copper, TiN and AuAl₂, and in an earlier test by 38 in VN."}, "notes": ["The spectrum is that of independent particles, without local fields or spin–orbit coupling. The free electrons' damping isn't calculated, but taken as 0.1 eV. The transitions between bands are smeared by 0.1 eV, and their lifetimes, which would smooth peaks and dips, are left out.", "A reflectance is a flat surface's at normal incidence, and the colour is that of its mirror reflection in daylight. They and ε are means over polarisations. The film is free-standing and has that mean ε, and the sunlight is AM1.5G. The sphere is far smaller than the wavelength, and a value for a range is a mean over photon energy. The dip is the lowest clear local minimum from 390 to 750 nm, and its place is only rough.", "The lowest plasmon is taken as the first energy at which ε₁ rises through zero with an ε₂ under 2, or under 5 if that zero is sharp. The strongest peak of energy loss can lie far higher. Over 8 eV ε₁ often grazes zero, so the plasmon can be many eV wide, and another zero could have counted. Its energy hasn't been tested against measurement."], "values": {"unscreened_plasma_energy_of_free_electrons_eV": 4.76, "least_unscreened_plasma_energy_over_polarisations_eV": 3.52, "polarisation_of_plasmon_and_onset": "along a", "lowest_plasmon_eV": 13.51, "interband_onset_eV": null, "reflectance_percent": {"450 nm": 48, "550 nm": 54, "633 nm": 53, "650 nm": 53}, "permittivity_at_633_nm": {"ε1": -1.8, "ε2": 17}, "dip_in_reflectance": {"wavelength_nm": 420, "reflectance_percent": 44}, "interband_ε2": {"0.5 eV": 47, "0.75 eV": 40, "1 eV": 28, "1.25 eV": 22, "1.5 eV": 17, "2 eV": 17, "3 eV": 13, "5 eV": 4.6}, "plasmonic_quality_−ε1/ε2_at_633_nm": 0.11, "colour_CIELAB": {"L*": 78, "a*": -2, "b*": 6, "C*": 6}, "sunlight_absorbed_by_an_opaque_piece_percent": 39, "daylight_through_a_10_nm_film_percent": 28, "width_of_hyperbolic_range_eV": 0.0, "absorption_of_a_small_sphere_in_water_um2_per_um3": {"400 to 700 nm": 19, "700 to 1350 nm": 6.4}, "mean_interband_ε2_from_800_to_2500_nm": 30}, "structure": {"cell": {"a": 8.041, "b": 6.764, "c": 4.872}, "sites": [["Mg", "8g", 0.1827, 0.3477, 0.25], ["Rh", "4c", 0, 0.6769, 0.25], ["Zn", "4a", 0, 0, 0]], "relaxed_in": "r²SCAN", "starting_structure": "a calculated one from the Open Quantum Materials Database"}, "ground_state": {"method": "r²SCAN", "program": "dft", "energy_above_hull_meV_per_atom": 0, "magnetic_order": "none"}, "notes_on_the_results": {"notes": ["The free electrons' plasma energy is 4.76 eV (5.4 along a, 3.5 along b and 5.1 along c). The plasmon is given for light polarised along a, where the crystal conducts best. That polarisation's ε₁ first rises through zero at 2.84 eV, but with an ε₂ of 9.1 that is too damped to count as a plasmon. The lowest zero that is sharp, or has little loss, is the plasmon at 13.51 eV.", "Up to 8 eV, the mean ε₂ of the transitions between bands has a local peak of 16 at 3.2 eV. For light polarised along a, the ε₂ of the transitions between bands is already over 1 at 0.3 eV, the lowest energy that is looked at, so no onset is given. A clear window, in which it stays under 1 just above the plasmon, is looked for only where the plasmon lies under 5 eV.", "At 633 nm, by axis, ε is −3.5 + 17i along a, 1.2 + 19i along b and −3.0 + 15i along c. Depending on the polarisation, it reflects 55% along a, 51% along b and 53% along c, a contrast of 4 points.", "Between 0.5 and 5 eV, a small sphere of it in water absorbs with its most prominent peak at 2.80 eV, where its cross-section for each volume is 26 μm² per μm³ and ε is −0.62 + 9.0i for the polarisation that absorbs most. By 5 eV that cross-section has risen further, to 108. The sphere's plasmon needs ε₁ near −3.5 and a small ε₂.", "From 1.89 eV to 2.09 eV, ε₁ is negative for one polarisation and positive for another, and that is the widest of several such stretches. But to count as hyperbolic it has to be larger in size than ε₂ in both, and no such range is 0.05 eV wide. Within that stretch it comes nearest at 2.00 eV, where ε is −4.3 + 17i along a, 1.3 + 19i along b and −2.6 + 14i along c."]}, "run_times": {"this_property": ["r²SCAN single point with independent-particle optics (8 atoms, 448 k-points, 112-point k-mesh for the optics, 100 bands, k·p interpolation between the k-points): 65 s on 4 vCPUs (AMD EPYC)."]}}